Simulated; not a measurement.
{"formula": "Hf2AlSi2", "space_group": "Immm", "property": "surface energy and work function", "of": {"face": "(0 1 1)", "termination": "half a plane of Al, with HfSi at 1.31 Å beneath it as cut"}, "method": {"name": "r²SCAN on a slab", "program": "dft", "known_error": "In our r²SCAN tests, work functions were 0.2 eV too low on average and up to 0.7 (37 faces of 16 crystals), and five elements' mean surface energies within 21% of measurement; compounds' are untested."}, "notes": ["The surface stress is rough: in our test on one face of a metal, it went from 0.8 to 1.9 N/m with the mesh and the thickness.", "The cut leaves half of one plane on each side, and a face that ends in a whole plane can have very different values.", "The cut breaks 21.8 Hf–Al (2.97 to 3.22 Å), 10.9 Al–Si (2.50 Å), 10.9 Hf–Hf (3.44 Å) and 10.9 Hf–Si (2.77 Å) bonds per nm², for the two new faces together.", "The slab is bare and stoichiometric. A learned potential (PET-OMat) chose its cut and starting positions, from which r²SCAN relaxed it. A reconstruction may have been missed, and no other thickness was tried.", "The values leave out spin–orbit coupling."], "values": {"surface_energy_J_per_m2": 1.52, "work_function_eV": 4.17, "tensile_surface_stress_averaged_over_directions_N_per_m": 1.7, "outer_atoms_move_out_from_slab_middle_A": {"Al": -0.18}}, "structure": {"cell": {"a": 3.844, "b": 5.566, "c": 7.751}, "sites": [["Hf", "4i", 0, 0, 0.2915], ["Al", "2b", 0, 0.5, 0.5], ["Si", "4g", 0, 0.2867, 0]], "relaxed_in": "r²SCAN", "starting_structure": "a calculated one from the Alexandria database", "slab": {"atoms": 40, "thickness_A": 18.1, "surface_cell": {"a": 5.14, "b": 7.48, "gamma": 72.3}}}, "ground_state": {"method": "r²SCAN", "program": "dft", "energy_above_hull_meV_per_atom": 15, "magnetic_order": "none"}, "notes_on_the_results": {"notes": ["Another cut of this face gives 1.62 J/m², as the mean of its two sides."]}, "run_times": {"this_property": ["The learned potential PET-OMat, first guess at the structure, which DFT may not use (5 atoms): 6 s on 4 vCPUs (AMD EPYC).", "The learned potential PET-OMat, screening and relaxations of candidate slabs, 3 runs (at most 112 atoms): from 37 s (1 face) to 1.9 min (12 faces) on 16 vCPUs, summing to 3.4 min.", "r²SCAN relaxation in a fixed cell (30 atoms, 35 k-points, cell with vacuum, 5 steps): 4 s on one H100 GPU.", "r²SCAN relaxation in a fixed cell, 4 runs (cell with vacuum): from 53 s (20 atoms, 100 k-points, 4 steps) to 82 s (40 atoms, 35 k-points, 6 steps) on 16 vCPUs (Intel Xeon), summing to 4.5 min.", "r²SCAN single point, 6 runs: from 22 s (5 atoms, 15×15×15 k-mesh) to 4.8 min (40 atoms, 88 k-points, cell with vacuum) on 16 vCPUs, summing to 11 min.", "r²SCAN single point, 4 runs: from 32 s (5 atoms, 2,541 k-points) to 97 s (10 atoms, 1,320 k-points) on 4 vCPUs, summing to 4.7 min.", "Together these used 5.3 vCPU-hours and 4 s of an H100.", "These runs were for 5 cuts of its faces together."]}}